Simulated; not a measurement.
{"material": "amorphous Ge₂₈Se₃₉Te₃₃", "family": "selector and phase-change alloys", "design": {"base": "Se", "second": "Te", "second_percent": 33, "third": "Ge", "third_percent": 28, "fourth": null, "fourth_percent": 0}, "nominal_atomic_percent": {"Ge": 28.0, "Se": 39.0, "Te": 33.0}, "method": "One cell of this glass, which learned potentials quenched from the melt and DFT then relaxed. One cell's values scatter about the glass's. The melts were cooled under a load, which was chosen to bring six trial glasses near their measured densities. So fast a quench leaves more disorder than a real glass has, and the composition may really crystallise or unmix. VASP then calculated the cells in r²SCAN+rVV10 at one k-point, without spin. A cell counts as relaxed if no force is over 0.15 eV/Å. A learned potential proposes how the ions follow a strain or a field, and directions in which it slides are pinned. That can leave one cell's modulus a fifth too high. The moduli are Voigt's averages, an upper bound. Neighbours are counted within 0.4 Å of the sum of their covalent radii but not across four-membered rings, and their means are over the atoms. The mean bond length averages each kind of bond's median. The formation energy is from the elements' crystals and molecules, whose runs had their own cutoff and k-meshes, with no correction. The electrons' responses are plain r²SCAN's. The spectrum is of independent electrons on a finer mesh, with the empty bands raised by HSE06's shift. Tauc's line is fitted where α is 100,000 to 400,000 per cm. The index is at 1550 nm, from that spectrum alone. The index leaves out the defects' absorption, below the Tauc gap or under 0.25 eV in r²SCAN. A nearly gapless cell's index can be a fifth from the others'.", "check_against_measurements": {"summary": "Against measurements on chalcogenide films and glasses, this method's mean error, and its root-mean-square error in a change, were: density 3% low and 4% (32 cases, and 1 with no value); Young's modulus 14% low and 20% (32 cases); index 7% high and 11% (18 cases); dielectric constant κ 4% high and 24% (8 cases, and 2 with no value); Tauc gap 22% low and 29% (27 cases). Over amorphous materials of all sorts, they were 1% high and 2% for 50 bond lengths, and 1% high and 13% for 53 coordination numbers. Between like materials the Tauc gap did no better than predicting no change. There were too few cases to judge dielectric constant κ. No formation energy or thermal conductivity was compared.", "properties": {"density": {"bar": "met", "least_change_taken_as_resolved": "10%"}, "Young's modulus": {"bar": "missed, with an error in a change of 20%, against a bar of 13% and 44% for predicting no change", "least_change_taken_as_resolved": "22%"}, "refractive index": {"bar": "missed, with an error in a change of 11%, against a bar of 3.5% and 22% for predicting no change", "least_change_taken_as_resolved": "13%"}, "mean bond length": {"bar": "missed, with an error in a change of 2.7% among films, against a bar of 2% and 22% for predicting no change", "least_change_taken_as_resolved": "4%"}, "mean coordination number": {"bar": "missed, with an error in a change of 13% (15% among films), against a bar of 10% and 69% for predicting no change", "least_change_taken_as_resolved": "17%"}}, "failed": {"Tauc gap, between like materials": "an error in a change of 29%, against a bar of 9% and 24% for predicting no change"}}, "atoms_in_the_cell": {"Ge": 28, "Se": 39, "Te": 33}, "density_g_per_cm3": 4.541, "youngs_modulus_gpa": 14.701, "mean_coordination": 2.58, "mean_bond_length_angstrom": 2.501, "formation_energy_ev_per_atom": -0.091, "static_dielectric_constant": 11.585, "refractive_index": 2.891, "tauc_gap_ev": 1.128, "bulk_modulus_gpa": 11.7, "shear_modulus_gpa": 5.695, "electronic_dielectric_constant": 7.737, "hse06_gap_between_levels_at_gamma_ev": 1.378, "failures": [], "structure_from_the_learned_potential": {"cubic_cell_side_angstrom": 14.826, "positions_angstrom": {"Ge": [[14.259, 2.045, 3.381], [4.876, 8.406, 8.873], [10.998, 6.364, 3.932], [14.725, 12.257, 14.446], [8.538, 4.491, 3.825], [0.375, 3.626, 13.567], [10.518, 9.961, 9.265], [3.133, 9.449, 11.799], [4.881, 10.683, 5.641], [4.63, 12.197, 11.299], [2.554, 3.148, 2.108], [7.748, 7.621, 8.098], [7.86, 0.777, 7.238], [13.544, 0.697, 0.047], [6.336, 14.599, 10.304], [5.568, 3.995, 1.977], [13.022, 11.24, 12.035], [13.708, 11.831, 8.484], [12.881, 8.883, 4.354], [2.987, 5.993, 14.132], [8.323, 4.249, 7.586], [1.86, 9.204, 3.968], [3.843, 7.084, 1.617], [2.375, 9.83, 0.494], [8.838, 12.475, 1.753], [14.609, 2.953, 6.325], [7.168, 13.413, 4.731], [8.045, 3.213, 11.091]], "Se": [[11.356, 7.787, 5.792], [12.758, 2.357, 1.548], [5.628, 6.687, 7.448], [10.79, 4.031, 4.412], [4.193, 2.825, 0.398], [9.643, 2.338, 7.619], [1.847, 4.564, 12.028], [1.523, 1.126, 2.699], [3.658, 9.997, 7.6], [9.642, 6.18, 7.932], [2.271, 12.06, 14.619], [6.586, 12.722, 2.557], [4.537, 9.369, 1.238], [6.511, 12.273, 9.852], [4.571, 14.495, 11.922], [7.698, 2.986, 2.158], [11.835, 10.942, 7.418], [0.748, 1.295, 13.733], [14.34, 13.231, 12.283], [14.001, 13.613, 1.408], [13.183, 4.255, 7.706], [14.59, 4.211, 4.26], [3.233, 7.532, 10.379], [12.894, 4.058, 13.296], [4.07, 3.821, 3.836], [6.962, 4.38, 5.624], [9.982, 4.557, 11.667], [7.229, 0.953, 4.971], [6.078, 6.225, 1.468], [5.089, 10.394, 12.801], [10.841, 11.522, 11.205], [1.742, 8.358, 13.483], [5.579, 12.829, 6.366], [5.742, 0.962, 8.35], [0.593, 9.288, 1.929], [8.831, 6.712, 3.021], [2.451, 11.426, 10.608], [6.769, 4.216, 9.35], [13.281, 10.365, 14.23]], "Te": [[9.841, 8.4, 12.823], [6.69, 9.171, 4.61], [13.478, 0.764, 5.485], [8.218, 9.809, 6.812], [10.136, 10.226, 2.166], [0.927, 4.986, 0.976], [2.29, 2.862, 7.124], [9.598, 12.621, 5.302], [12.863, 7.196, 2.354], [10.181, 14.596, 2.386], [9.303, 13.546, 7.885], [0.136, 8.956, 5.901], [12.392, 11.276, 3.54], [8.671, 0.652, 11.072], [3.003, 11.522, 4.056], [8.35, 12.367, 14.039], [12.289, 8.011, 9.87], [0.006, 4.861, 9.671], [6.317, 3.48, 13.009], [2.153, 14.034, 8.258], [3.131, 6.99, 4.167], [12.642, 3.262, 10.853], [11.67, 14.768, 13.216], [0.236, 0.97, 9.254], [5.993, 6.311, 12.074], [14.347, 9.759, 10.274], [2.151, 5.507, 7.752], [7.055, 8.748, 10.412], [8.004, 9.587, 14.576], [12.846, 14.125, 9.414], [8.436, 5.982, 13.367], [0.818, 12.09, 6.769], [9.473, 0.754, 14.707]]}}, "structure_relaxed_by_dft": {"cubic_cell_side_angstrom": 15.051, "positions_angstrom": {"Ge": [[14.778, 2.138, 3.141], [4.848, 8.42, 9.055], [11.011, 6.403, 4.246], [14.977, 12.63, 14.68], [8.495, 4.547, 4.157], [0.162, 3.955, 13.69], [10.644, 9.984, 9.618], [3.199, 9.536, 12.032], [4.752, 10.717, 5.8], [4.757, 12.242, 11.455], [2.724, 3.456, 1.747], [7.676, 7.709, 8.014], [7.828, 0.67, 7.258], [13.657, 0.862, 15.032], [6.445, 14.66, 10.365], [5.711, 4.381, 1.94], [13.233, 11.539, 12.318], [13.809, 11.911, 8.563], [12.938, 8.985, 4.445], [2.974, 6.206, 14.241], [8.192, 4.204, 7.782], [1.771, 9.414, 3.973], [3.83, 7.257, 1.611], [2.295, 10.045, 0.492], [8.982, 12.747, 1.803], [14.968, 2.942, 6.195], [7.142, 13.43, 4.803], [8.585, 2.99, 11.077]], "Se": [[11.605, 7.818, 6.05], [13.066, 2.554, 1.54], [5.52, 6.692, 7.575], [10.768, 4.055, 4.676], [4.46, 3.432, 0.102], [9.542, 2.28, 7.644], [1.645, 4.887, 12.184], [1.737, 1.369, 2.063], [3.593, 10.053, 7.816], [9.511, 6.164, 7.87], [2.281, 12.306, 14.938], [6.686, 12.825, 2.576], [4.448, 9.586, 1.255], [6.611, 12.315, 9.953], [4.717, 14.56, 12.025], [7.73, 3.21, 2.317], [11.885, 10.919, 7.668], [0.368, 1.596, 13.543], [14.523, 13.552, 12.497], [14.35, 14.096, 1.386], [13.382, 4.01, 7.616], [15.003, 4.262, 4.179], [3.224, 7.62, 10.631], [12.888, 4.467, 13.512], [4.041, 4.066, 3.632], [6.803, 4.233, 5.839], [10.565, 4.306, 10.558], [7.126, 0.758, 5.011], [6.178, 6.637, 1.606], [5.193, 10.434, 12.977], [11.003, 11.655, 11.472], [1.673, 8.593, 13.686], [5.588, 12.832, 6.474], [5.767, 0.841, 8.463], [0.508, 9.461, 1.931], [8.781, 6.81, 3.527], [2.503, 11.521, 10.912], [6.909, 4.108, 9.78], [13.489, 10.748, 14.55]], "Te": [[10.556, 8.917, 13.178], [6.403, 9.097, 4.638], [14.285, 0.638, 5.197], [8.287, 9.74, 6.475], [10.252, 10.45, 2.113], [0.955, 5.265, 0.862], [2.327, 2.856, 7.217], [9.595, 12.7, 5.375], [12.742, 7.218, 2.502], [10.313, 14.81, 2.654], [9.352, 13.709, 7.937], [0.035, 9.075, 5.885], [12.463, 11.397, 3.683], [8.844, 0.346, 11.101], [2.936, 11.717, 4.224], [8.376, 12.731, 14.31], [12.562, 8.189, 10.311], [14.922, 4.69, 9.632], [7.691, 3.445, 13.448], [2.021, 14.063, 8.598], [3.103, 7.241, 4.207], [12.556, 3.023, 11.387], [11.628, 14.965, 13.707], [0.04, 0.856, 8.953], [7.813, 6.13, 12.969], [14.55, 10.034, 10.536], [1.999, 5.467, 7.997], [7.089, 8.749, 10.365], [8.359, 9.986, 14.614], [12.988, 14.146, 9.642], [9.851, 6.75, 14.765], [0.785, 12.198, 6.924], [9.784, 1.112, 0.296]]}}, "run_times": ["melt and quench on a learned NEP in LAMMPS, and an anneal on PET-MAD-S 1.6, 6 runs (100 atoms): 1,744 to 1,828 s each on 4 vCPUs (AMD EPYC).", "r²SCAN+rVV10 relaxation in VASP, 6 runs (100 atoms): 494 to 1,446 s each on 16 vCPUs (AMD EPYC, Intel Xeon).", "r²SCAN response to a field in VASP, 4 runs (100 atoms): 2,723 to 3,867 s each on 16 vCPUs (AMD EPYC).", "r²SCAN+rVV10 force constants in VASP, 4 runs (100 atoms): 747 to 1,000 s each on 16 vCPUs (AMD EPYC).", "r²SCAN+rVV10 elastic constants in VASP, 6 runs (100 atoms): 842 to 1,830 s each on 16 vCPUs (AMD EPYC, Intel Xeon).", "HSE06 levels in VASP, 4 runs (100 atoms): 179 to 280 s each on 16 vCPUs (AMD EPYC).", "r²SCAN optical spectrum in VASP, 4 runs (100 atoms): 497 to 1,348 s each on 16 vCPUs (AMD EPYC, Intel Xeon)."]}